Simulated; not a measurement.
{"formula": "KVO(AsO4)", "space_group": "Pna2_1", "property": "refractive index and optical absorption", "method": {"name": "r²SCAN+U by independent particles, moved to HSE06's gap, without excitons, local fields, phonons or spin–orbit coupling", "program": "dft", "known_error": "We have no test on magnets, and in our tests on 54 other crystals with direct gaps over 1.2 eV, it missed the refractive index measured below the gap by 3% on average."}, "notes": ["The onsets share the error of HSE06's gap. In our tests on seven magnetic oxides of Ti or V, HSE06's gap was 0.9 to 2.2 eV wider than the measured one.", "The remaining notes are on the crystal's structure and ground state.", "r²SCAN+U can choose the wrong magnetic order, or give one to a crystal that really has none.", "A U can give moments to a compound with one d electron that really has none, as it does the metal SrVO₃, and VO₂, whose ions really pair."], "caution": "Some of these results are doubtful; see the notes after them.", "values": {"refractive_index_at_long_wavelengths": 1.83, "electronic_permittivity": 3.36, "refractive_index_at_589_nm": 1.88, "refractive_index_at_589_nm_by_polarisation": {"along a": 1.86, "along b": 1.85, "along c": 1.93}, "birefringence_at_long_wavelengths": 0.068, "birefringence_at_589_nm": 0.084, "abbe_number": 20, "onset_of_direct_absorption_at_1_per_μm_eV": 3.13, "onset_above_band_gap_eV": 0.2, "onset_of_direct_absorption_at_10_per_μm_eV": 3.44, "direct_absorption_at_589_nm_per_μm": 0, "efficiency_of_an_ideal_solar_cell_0.5_μm_thick_by_direct_absorption_percent": 3.5}, "structure": {"cell": {"a": 13.059, "b": 6.542, "c": 10.69}, "sites": [["K", "4a", 0.1058, 0.2054, 0], ["K", "4a", 0.1248, 0.774, 0.2558], ["V", "4a", 0.1249, 0.4975, 0.5678], ["V", "4a", 0.2484, 0.7727, 0.8165], ["As", "4a", 0.0017, 0.3242, 0.3065], ["As", "4a", 0.1817, 0.0003, 0.5523], ["O", "4a", 0.0059, 0.5273, 0.677], ["O", "4a", 0.0155, 0.4858, 0.4269], ["O", "4a", 0.0995, 0.8346, 0.8202], ["O", "4a", 0.1059, 0.2007, 0.5874], ["O", "4a", 0.1066, 0.7987, 0.5183], ["O", "4a", 0.107, 0.1757, 0.2874], ["O", "4a", 0.2139, 0.5505, 0.6752], ["O", "4a", 0.2217, 0.4447, 0.4276], ["O", "4a", 0.2358, 0.4514, 0.1709], ["O", "4a", 0.2368, 0.5361, 0.93]], "relaxed_in": "r²SCAN+U (U = 1 eV on V)", "starting_structure": "a measured one from the Crystallography Open Database"}, "ground_state": {"method": "r²SCAN+U", "program": "dft", "energy_above_hull_meV_per_atom": 0, "magnetic_order": "ferromagnetic", "kind_of_order_is_decided_in_this_method": false}, "notes_on_the_results": {"notes": ["Every transition is moved up by 1.58 eV, which makes the least direct gap 2.93 eV, as in HSE06. That is also its band gap.", "The transition across r²SCAN+U's least direct gap, at Γ, is forbidden or nearly so: its Kane energy 2|p|²/m is under 0.01 eV. The first transition at that point whose mean Kane energy is 1 eV or more lies 2.74 eV higher.", "Some polarisation reaches 1 per μm at 3.04 eV, and at 3.17 eV all of them do, a spread of 0.12 eV. By axis, it is first reached at 3.11 eV along a, 3.15 eV along b and 3.04 eV along c. In between, the strongest absorption falls back to 0.99 per μm, at 3.10 eV.", "Up to 10 eV, the mean ε₂, smoothed by 0.1 eV, has peaks of 0.83 at 3.4 eV and 3.3 at 8.0 eV.", "Sunlight (AM1.5G) offers 2.2 mA/cm² above the band gap of 2.93 eV, of which a film 500 nm thick on a mirror, with no reflection at its front, absorbs 1.5. With only the radiative loss of a perfect absorber with that gap, a film's efficiency would be 3.5%. That is as uncertain as the absorption near the edge.", "The shift exceeds the gap that it corrects, so the strength of the absorption near the edge is uncertain. Where that absorption is strong, the index is uncertain too, even at long wavelengths. In a magnet one shift for all transitions is crude, and those within an ion's own shell, which colour many such crystals, are missing.", "The remaining notes are on the crystal's structure and ground state.", "The magnetic order is undecided, since the lowest states are too close to rank with confidence.", "The gap depends on the order: in r²SCAN+U and on the same k-points, another state, with opposed spins and no net moment, has a gap that is 0.08 eV wider."]}, "run_times": {"this_property": ["HSE06 single point with band energies (64 atoms, 4 k-points, bands at 7 k-points, spin-polarised): 3.5 min on 32 vCPUs (Intel Xeon).", "r²SCAN+U single point with independent-particle optics (64 atoms, 54 k-points, 505 bands, k·p interpolation between the k-points, spin-polarised): 7.9 min on 16 vCPUs (Intel Xeon).", "r²SCAN+U single point with independent-particle optics (64 atoms, 54 k-points, 1 k-point for the optics, 122 empty bands, spin-polarised): 9.3 min on 16 vCPUs (Intel Xeon).", "Together these used 6.5 vCPU-hours."]}}